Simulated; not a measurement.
{"formula": "Sc3VFe8", "space_group": "R3m", "property": "magnetic ground state among collinear orders", "method": {"name": "r²SCAN", "program": "dft", "known_error": "On metals of V to Ni other than oxides and halides in our tests, it told rightly whether a magnet has a net moment or is an antiferromagnet in 82 of 96, made strong magnets' net moments 14% too large on average, and gave moments to 13 of 22 that have no magnetic order. Its competing phases and elements may have used any of our builds. Put on one zero, their energies agreed within 0.13 meV per atom in nine of ten, but about one magnetic run in fifty ended in another state."}, "notes": ["The moments are spins alone, and a site's is that within a sphere whose radius is about 0.4 of its atom's shortest bond.", "A label such as Sc1 counts that element's sites, in the structure's order.", "Moments that are too large can reverse the polarisation's sign, as they do in iron.", "r²SCAN puts the magnetic metals Cr, Fe and Co too low in energy beside many of their compounds, so one that has been made can seem unstable, most of all where that element is among its competing phases.", "In our tests r²SCAN made most magnetic metals' net moments too large, a few by over half. A weak moment can be several times too large, and even a large one may not be real."], "caution": "Some of these results are doubtful; see the notes after them.", "structure": {"cell": {"a": 4.942, "c": 24.196}, "sites": [["Sc", "3a", 0, 0, 0], ["Sc", "3a", 0, 0, 0.1256], ["Sc", "3a", 0, 0, 0.5019], ["V", "3a", 0, 0, 0.6264], ["Fe", "3a", 0, 0, 0.3134], ["Fe", "3a", 0, 0, 0.8136], ["Fe", "9b", 0.1664, 0.8336, 0.8977], ["Fe", "9b", 0.1667, 0.8333, 0.3956]], "relaxed_in": "r²SCAN", "starting_structure": "a calculated one from the Alexandria database"}, "values": {"magnetic_order": "ferrimagnetic", "kind_of_order_is_decided_in_this_method": true, "net_moment_μB_per_formula_unit": 13.54, "magnetisation_T": 0.92, "site_moments_μB": {"Sc1": -0.52, "Sc2": -0.67, "Sc3": -0.63, "V": -2.51, "Fe1": 2.6, "Fe2": 2.55, "Fe3": 2.59, "Fe4": 2.54}, "spin_polarisation_at_fermi_level_percent": -39, "list_of_orders": [{"order": "the ground state's order (spins opposed in none of the Fe1–Fe4 pairs at 2.45 Å, none of the Fe1–Fe3 pairs at 2.45 Å, none of the Fe2–Fe3 pairs at 2.48 Å, none of the Fe2–Fe4 pairs at 2.50 Å and all of the Fe4–V pairs at 2.86 Å)", "energy_meV_per_magnetic_atom": 0}, {"order": "spins opposed in none of the Fe1–Fe4 pairs at 2.45 Å, none of the Fe1–Fe3 pairs at 2.45 Å, none of the Fe2–Fe3 pairs at 2.48 Å, all of the Fe2–Fe4 pairs at 2.50 Å and all of the Fe4–V pairs at 2.86 Å", "energy_meV_per_magnetic_atom": 90}, {"order": "spins opposed in none of the Fe1–Fe4 pairs at 2.45 Å, none of the Fe1–Fe3 pairs at 2.45 Å, all of the Fe2–Fe3 pairs at 2.48 Å, none of the Fe2–Fe4 pairs at 2.50 Å and all of the Fe4–V pairs at 2.86 Å", "energy_meV_per_magnetic_atom": 98}, {"order": "spins opposed in all of the Fe1–Fe4 pairs at 2.45 Å, none of the Fe1–Fe3 pairs at 2.45 Å, none of the Fe2–Fe3 pairs at 2.48 Å, none of the Fe2–Fe4 pairs at 2.50 Å and none of the Fe4–V pairs at 2.86 Å", "energy_meV_per_magnetic_atom": 109}]}, "ground_state": {"method": "r²SCAN", "program": "dft", "energy_above_hull_meV_per_atom": 4}, "notes_on_the_results": {"notes": ["By their coarse meshes of k-points, the list's energies can be several meV off.", "The polarisation is averaged over about 0.1 eV, and is negative since it favours the minority spin.", "Spins are parallel out to 2.50 Å, and opposed in all of the Fe4–V pairs at 2.86 Å and in all of the Fe3–V pairs at 2.89 Å.", "This is the lowest state found from 61 collinear starts. The list's distances and energies, per V or Fe atom, are from rougher runs with fewer k-points, on the structure relaxed from parallel spins. Some spins of a parallel start turned over by themselves, so there is no relaxed parallel state to compare with. The list leaves out further states, from +120 up."]}}